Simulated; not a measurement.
{"formula": "BaSe2S", "space_group": "Cc", "property": "electric field gradients and quadrupole couplings", "method": {"name": "r²SCAN+rVV10", "program": "dft", "known_error": "In our tests on 74 crystals, 83 quadrupole couplings of various elements lay typically 10% from the measured ones, and within 25% four times in five, though small ones can be far off."}, "notes": ["The gradients are for atoms at rest. Vzz is the tensor's principal value of largest size. A coupling is the size of eQVzz/h, for the isotope's tabulated quadrupole moment Q (Stone, IAEA, INDC(NDS)-0833, 2021). A site's number counts its element's sites in the structure's order.", "The remaining notes are on the crystal's structure and ground state.", "The gap in r²SCAN+rVV10 is typically 20 to 30% too narrow, by our tests."], "structure": {"cell": {"a": 11.148, "b": 5.793, "c": 8.351, "beta": 104.11}, "sites": [["Ba", "4a", 0, 0.1491, 0], ["Se", "4a", 0.1007, 0.3601, 0.6803], ["Se", "4a", 0.4052, 0.1466, 0.8197], ["S", "4a", 0.2477, 0.1629, 0.5893]], "relaxed_in": "r²SCAN+rVV10", "starting_structure": "a calculated one from the Alexandria database"}, "values": {"sites": {"Ba": {"Vzz_1e21_V_per_m2": -7.59, "asymmetry": 0.48, "isotope": "137Ba", "quadrupole_coupling_size_MHz": 43.3, "highest_NQR_line_MHz": 22.5}, "Se1": {"Vzz_1e21_V_per_m2": 61.2, "asymmetry": 0.12}, "Se2": {"Vzz_1e21_V_per_m2": 62.2, "asymmetry": 0.11}, "S": {"Vzz_1e21_V_per_m2": -23.2, "asymmetry": 0.48, "Vzz_axis": "at 89° to its shortest bond (to Se)", "isotope": "33S", "quadrupole_coupling_size_MHz": 39.0, "highest_NQR_line_MHz": 20.2}}}, "ground_state": {"method": "r²SCAN+rVV10", "program": "dft", "energy_above_hull_meV_per_atom": 178, "magnetic_order": "none"}, "notes_on_the_results": {"notes": ["By Löwdin's projections, S's p orbital along the axis of Vzz holds 1.82 electrons, and the two across it 1.24 each on average. These counts move charge from anions to cations, so they compare only between sites with like neighbours, and to about 0.03 electron. In our tests such counts followed large changes of a gradient, but not always those of about 10%.", "The remaining notes are on the crystal's structure and ground state.", "Another structure of this formula, one from OQMD in space group P-42_1m, lies 126 meV per atom below the crystal."]}, "run_times": {"this_property": ["r²SCAN+rVV10 single point with electric field gradients (8 atoms, 180 k-points): 50 s on 4 vCPUs (Intel Xeon).", "r²SCAN+rVV10 single point (8 atoms, 180 k-points): 52 s on 4 vCPUs (Intel Xeon).", "Together these used 6.8 vCPU-minutes."]}}